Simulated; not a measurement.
{"formula": "ScZrN2", "space_group": "P4/mmm", "property": "vacancy", "of": {"defect": "Zr vacancy", "charge": 0}, "method": {"name": "r²SCAN supercell, relaxed in a fixed cell", "program": "dft", "known_error": "In 25 pure metals the vacancy's energy was 0.3 eV from the measured one on average and up to 1.1 eV off; no alloy or metallic compound was checked, and of magnetic compounds only two oxides, whose O vacancies were 0.3 and 0.9 eV too high."}, "notes": ["It is in a supercell of 68 atoms that repeats every 9.6 Å.", "In the compound the chemical potential of Zr is at most its element's, and wherever it is lower, the vacancy costs less by as much."], "values": {"formation_energy_with_its_atom_put_in_its_element_eV": 3.95, "the_same_with_no_atom_moved_eV": 5.44, "element_as": "ω-Zr (space group P6/mmm, lower in r²SCAN than its usual form)", "change_of_net_moment_muB": 0.0}, "structure": {"cell": {"a": 3.213, "c": 4.532}, "sites": [["Sc", "1a", 0, 0, 0], ["Zr", "1d", 0.5, 0.5, 0.5], ["N", "1b", 0, 0, 0.5], ["N", "1c", 0.5, 0.5, 0]], "relaxed_in": "r²SCAN", "starting_structure": "a calculated one, made by putting other elements into a structure from the Materials Project or the Crystallography Open Database and relaxing it with the learned potential PET-OMat"}, "ground_state": {"method": "r²SCAN", "program": "dft", "energy_above_hull_meV_per_atom": 0, "magnetic_order": "none"}, "notes_on_the_results": {"notes": ["Relaxing moves the nearest atoms: 6 N by 0.12 Å outwards on average.", "A learned potential (PET-OMat) gave DFT its first guess, and found no other low minimum by pushing the atoms around this vacancy."]}, "run_times": {"this_property": ["The learned potential PET-OMat, relaxations of a supercell with a vacancy (67 atoms, 1 defect position): 27 s on 16 vCPUs (Intel Xeon).", "r²SCAN relaxation in a fixed cell, 2 runs (3×3×3 k-mesh): 50 s (68 atoms, 4 steps) and 71 s (67 atoms, 5 steps) on 16 vCPUs (Intel Xeon).", "r²SCAN single point, 4 runs (67 atoms): from 54 s (3×3×3 k-mesh) to 5.7 min (210 k-points) on 16 vCPUs (Intel Xeon), summing to 9.6 min.", "r²SCAN single point, 2 runs (4 atoms): 6 s (459 k-points) and 1.8 min (3,570 k-points) on 4 vCPUs (Intel Xeon).", "Together these used 3.3 vCPU-hours.", "Its runs, timed or not, include those on the perfect crystal, but not any shared ones behind its element's energy."]}}